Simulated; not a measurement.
{"formula": "In3ThI7", "space_group": "Cm", "property": "electric field gradients and quadrupole couplings", "method": {"name": "r²SCAN+rVV10", "program": "dft", "known_error": "In our tests on 74 crystals, 83 quadrupole couplings of various elements lay typically 10% from the measured ones, and within 25% four times in five, though small ones can be far off."}, "notes": ["The gradients are for atoms at rest. Vzz is the tensor's principal value of largest size. A coupling is the size of eQVzz/h, for the isotope's tabulated quadrupole moment Q (Stone, IAEA, INDC(NDS)-0833, 2021). A site's number counts its element's sites in the structure's order.", "Spin–orbit coupling is left out, which can move the gradients at and beside In, Th and I. In our tests it moved some heavy elements' by next to nothing, and Bi's in Bi₂Se₃ by over half.", "We haven't compared a gradient at Th with measurement, so the known error doesn't cover it.", "The remaining notes are on the crystal's structure and ground state.", "The gap of a halide in r²SCAN+rVV10 is typically 25 to 35% too narrow, by our tests."], "caution": "Some of these results are doubtful; see the notes after them.", "values": {"sites": {"In1": {"Vzz_1e21_V_per_m2": -2.87, "asymmetry": 0.59, "isotope": "115In", "quadrupole_coupling_size_MHz": 53.6, "highest_NQR_line_MHz": 8.67}, "In2": {"Vzz_1e21_V_per_m2": -3.88, "asymmetry": 0.42, "isotope": "115In", "quadrupole_coupling_size_MHz": 72.5, "highest_NQR_line_MHz": 11.9}, "Th": {"Vzz_1e21_V_per_m2": 7.38, "asymmetry": 0.49, "isotope": "229Th", "quadrupole_coupling_size_MHz": 555, "highest_NQR_line_MHz": 160}, "I1": {"Vzz_1e21_V_per_m2": -20.9, "asymmetry": 0.19, "Vzz_axis": "at 88° to its shortest bond (to In)", "isotope": "127I", "quadrupole_coupling_size_MHz": 347, "highest_NQR_line_MHz": 103}, "I2": {"Vzz_1e21_V_per_m2": 15.7, "asymmetry": 0.01, "Vzz_axis": "towards a neighbouring Th", "isotope": "127I", "quadrupole_coupling_size_MHz": 262, "highest_NQR_line_MHz": 78.5}, "I3": {"Vzz_1e21_V_per_m2": -16.1, "asymmetry": 0.73, "Vzz_axis": "along b", "isotope": "127I", "quadrupole_coupling_size_MHz": 268, "highest_NQR_line_MHz": 74.1}, "I4": {"Vzz_1e21_V_per_m2": -13.4, "asymmetry": 0.96, "Vzz_axis": "at 84° to its shortest bond (to Th)", "isotope": "127I", "quadrupole_coupling_size_MHz": 223, "highest_NQR_line_MHz": 59.2}, "I5": {"Vzz_1e21_V_per_m2": 11.6, "asymmetry": 0.33, "Vzz_axis": "at 14° to its shortest bond (to Th)", "isotope": "127I", "quadrupole_coupling_size_MHz": 193, "highest_NQR_line_MHz": 56.8}}}, "structure": {"cell": {"a": 12.108, "b": 10.02, "c": 9.83, "beta": 128.29}, "sites": [["In", "2a", 0, 0, 0], ["In", "4b", 0.0258, 0.3172, 0.3909], ["Th", "2a", 0.4203, 0, 0.8248], ["I", "2a", 0.0939, 0, 0.4619], ["I", "2a", 0.2624, 0, -0.0257], ["I", "2a", 0.6527, 0, 0.7852], ["I", "4b", 0.1299, 0.3099, 0.149], ["I", "4b", 0.3722, 0.2855, 0.6591]], "relaxed_in": "r²SCAN+rVV10", "starting_structure": "a calculated one from the Alexandria database"}, "ground_state": {"method": "r²SCAN+rVV10", "program": "dft", "energy_above_hull_meV_per_atom": 55, "magnetic_order": "none"}, "notes_on_the_results": {"notes": ["By Löwdin's projections, I1's p orbital along the axis of Vzz holds 1.87 electrons, and the two across it 1.68 each on average; I2's p orbital along the axis of Vzz holds 1.62 electrons, and the two across it 1.80 each on average; I3's p orbital along the axis of Vzz holds 1.84 electrons, and the two across it 1.69 each on average. These counts move charge from anions to cations, so they compare only between sites with like neighbours, and to about 0.03 electron. In our tests an imbalance of under 0.2 electron followed the gradient poorly.", "Where the asymmetry is near 1, Vzz's sign and axis say little.", "The remaining notes are on the crystal's structure and ground state.", "The crystal's relaxation moved far from the starting structure."]}, "run_times": {"this_property": ["r²SCAN+rVV10 single point with electric field gradients (11 atoms, 80 k-points): 29 s on 16 vCPUs (Intel Xeon).", "r²SCAN+rVV10 single point (11 atoms, 80 k-points): 36 s on 16 vCPUs (Intel Xeon).", "Together these used 17 vCPU-minutes."]}}